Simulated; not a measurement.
{"formula": "Mn", "space_group": "R3c", "property": "electric field gradients and quadrupole couplings", "method": {"name": "r²SCAN", "program": "dft", "known_error": "In our tests on 74 crystals, none a known magnet or with a U, 83 quadrupole couplings lay typically 10% from the measured ones, but small ones can be far off, and in four salts with nearly degenerate d orbitals Fe's Mössbauer splittings were mostly 1.6 to 3 times too large."}, "notes": ["The gradients are for atoms at rest. Vzz is the tensor's principal value of largest size. A coupling is the size of eQVzz/h, for the isotope's tabulated quadrupole moment Q (Stone, IAEA, INDC(NDS)-0833, 2021). A site's number counts its element's sites in the structure's order.", "The gradients are those of the magnetic state, whose order, uneven filling of the orbitals or slight distortion can give a site a gradient or an asymmetry that the structure's symmetry forbids. Where it makes a site's atoms differ, the largest is given. An NQR line leaves out the hyperfine field of that order, which would split it.", "The remaining notes are on the crystal's structure and ground state.", "A non-collinear magnetic order, of which none was calculated, may be lower.", "r²SCAN can give a metal moments that are too large, or that the real one lacks, and can choose the wrong order.", "r²SCAN's large moments on Mn made several metals' volumes over 5% too large in our tests."], "values": {"sites": {"Mn1": {"Vzz_1e21_V_per_m2": -3.96, "asymmetry": 0.0, "Vzz_axis": "along c", "isotope": "55Mn", "quadrupole_coupling_size_MHz": 31.6, "highest_NQR_line_MHz": 9.49}, "Mn2": {"Vzz_1e21_V_per_m2": -3.0, "asymmetry": 0.26, "Vzz_axis": "at 63° to its shortest bond (to Mn)", "isotope": "55Mn", "quadrupole_coupling_size_MHz": 23.9, "highest_NQR_line_MHz": 7.08}}}, "structure": {"cell": {"a": 6.769, "c": 8.648}, "sites": [["Mn", "6a", 0, 0, 0], ["Mn", "18b", 0.0324, 0.2527, 0.2542]], "relaxed_in": "r²SCAN", "starting_structure": "a calculated one from the Open Quantum Materials Database"}, "ground_state": {"method": "r²SCAN", "program": "dft", "energy_above_hull_meV_per_atom": 64, "magnetic_order": "antiferromagnetic"}, "notes_on_the_results": {"notes": ["By Löwdin's projections, Mn1's d orbitals hold 5.65 electrons, and dxy + dx²−y² − (dxz + dyz)/2 − dz² is −0.12, with z along the axis of Vzz; Mn2's d orbitals hold 5.66 electrons, and dxy + dx²−y² − (dxz + dyz)/2 − dz² is −0.07, with z along the axis of Vzz. These counts move charge from anions to cations, so they compare only between sites with like neighbours, and to about 0.03 electron. A positive imbalance makes Vzz more positive, but uneven p orbitals, which aren't counted, often outweigh it.", "The remaining notes are on the crystal's structure and ground state.", "The crystal's relaxation began in space group Pm-3n with 8 atoms in the primitive cell, and didn't keep that symmetry.", "Another structure of this formula, in space group Im-3m, lies 64 meV per atom below the crystal."]}, "run_times": {"this_property": ["r²SCAN single point with electric field gradients, 2 runs (8 atoms, spin-polarised): 87 s (2,048 k-points) and 2.4 min (3,456 k-points) on 16 vCPUs (AMD EPYC).", "r²SCAN single point (8 atoms, 864 k-points, spin-polarised): 50 s on 16 vCPUs (AMD EPYC).", "Together these used 74 vCPU-minutes."]}}